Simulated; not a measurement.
{"formula": "SrMgSn", "space_group": "P-62m", "property": "electric field gradients and quadrupole couplings", "method": {"name": "r²SCAN", "program": "dft", "known_error": "These runs use's own PAW data, which differ from the ground state's."}, "notes": ["The gradients are for atoms at rest. Vzz is the tensor's principal value of largest size. A coupling is the size of eQVzz/h, for the isotope's tabulated quadrupole moment Q (Stone, IAEA, INDC(NDS)-0833, 2021). A site's number counts its element's sites in the structure's order.", "Spin–orbit coupling is left out, which can move the gradients at and beside Sn. In our tests it moved some heavy elements' by next to nothing, and Bi's in Bi₂Se₃ by over half."], "caution": "Some of these results are doubtful; see the notes after them.", "structure": {"cell": {"a": 7.909, "c": 4.93}, "sites": [["Sr", "3f", 0.4276, 0, 0], ["Mg", "3g", 0.7515, 0, 0.5], ["Sn", "1a", 0, 0, 0], ["Sn", "2d", "1/3", "2/3", 0.5]], "relaxed_in": "r²SCAN", "starting_structure": "a calculated one from the Alexandria database"}, "values": {"sites": {"Sr": {"Vzz_1e21_V_per_m2": 4.82, "asymmetry": 0.29, "isotope": "87Sr", "quadrupole_coupling_size_MHz": 35.5, "highest_NQR_line_MHz": 5.88}, "Mg": {"Vzz_1e21_V_per_m2": -0.64, "asymmetry": 0.97, "isotope": "25Mg", "quadrupole_coupling_size_MHz": 3.09, "highest_NQR_line_MHz": 0.821}, "Sn1": {"Vzz_1e21_V_per_m2": 8.91, "asymmetry": 0.0}, "Sn2": {"Vzz_1e21_V_per_m2": -15.9, "asymmetry": 0.0}}}, "ground_state": {"method": "r²SCAN", "program": "dft", "energy_above_hull_meV_per_atom": 27, "magnetic_order": "none"}, "notes_on_the_results": {"notes": ["At Sr, Sn1 and Sn2, a coarser mesh of k-points may change the gradient by up to a quarter, or by 0.04 × 10²¹ V/m² where it is small.", "Where the asymmetry is near 1, Vzz's sign and axis say little.", "The remaining notes are on the crystal's structure and ground state.", "The crystal lies 27 meV per atom above another structure of this formula, a measured one (COD 1523525) in space group Pnma.", "The ground state's bands, in r²SCAN, touch or overlap only slightly, and that functional can close a real gap."]}, "run_times": {"this_property": ["r²SCAN single point with electric field gradients (9 atoms, 2,057 k-points): 2.3 min on 4 vCPUs (Intel Xeon).", "r²SCAN single point with electric field gradients on a coarser k-mesh as a check (9 atoms, 832 k-points): 43 s on 4 vCPUs (Intel Xeon).", "Together these used 12 vCPU-minutes."]}}